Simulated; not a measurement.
{"formula": "LiTlTiO3", "space_group": "Cmcm", "property": "relaxed structure and formation energy", "method": {"name": "r²SCAN", "program": "our DFT code", "known_error": "On oxides and halides in our tests, it missed measured formation enthalpies by 0.07 eV per atom and volumes by 1% on average. Its competing phases and elements may have used any of our builds. Put on one zero, their energies agreed within 0.13 meV per atom in nine of ten, but about one magnetic run in fifty ended in another state."}, "notes": ["A learned potential took the relaxation's first steps, and DFT finished it. No distortion of lower symmetry was looked for, except any that an order of spins or orbitals brings, so the crystal may be unstable against one.", "The values with spin–orbit coupling rest on a further run, with no atom moved. All the others leave it out. In our tests on six compounds, our DFT code and VASP differed by 0.01 eV per atom on average in the coupling's effect on the formation energy.", "The hull is built from a list of measured and predicted phases of these elements, in the same method. Most of those were relaxed by a learned potential and then loosely by DFT, which in a few left the potential's cell as it was.", "In our tests the cohesive energies of 22 transition metals missed by 0.4 eV per atom on average, and a compound carries its elements' errors in proportion.", "Without spin–orbit coupling, which lowers free atoms of Tl, Pb, Bi and Po, the cohesive energy is too high.", "A label such as O1 counts that element's sites, in the structure's order.", "The formation energy is relative to bcc Li, hcp Tl, ω-Ti (lower in r²SCAN than its usual form) and O₂ molecules.", "Our list of phases has no other structure of this formula, so none was compared.", "The gap in r²SCAN is typically 20 to 30% too narrow, by our tests."], "structure": {"cell": {"a": 5.576, "b": 10.328, "c": 5.464}, "sites": [["Li", "4c", 0, 0.0698, 0.25], ["Tl", "4c", 0, 0.7666, 0.25], ["Ti", "4c", 0, 0.4456, 0.25], ["O", "4c", 0, 0.2743, 0.25], ["O", "8e", 0.2709, 0, 0]], "relaxed_in": "r²SCAN", "before_relaxation": {"source": "a calculated one from the Alexandria database", "space_group": "Cmcm", "cell": {"a": 5.639, "b": 10.528, "c": 5.506}, "sites": [["Li", "4c", 0, 0.0696, 0.25], ["Tl", "4c", 0, 0.766, 0.25], ["Ti", "4c", 0, 0.4457, 0.25], ["O", "4c", 0, 0.2758, 0.25], ["O", "8e", 0.2715, 0, 0]]}}, "values": {"formation_energy_eV_per_atom": -2.407, "energy_above_hull_meV_per_atom": 67, "cohesive_energy_eV_per_atom": 5.22, "band_gap_eV": 2.79, "gap_is_direct": false, "least_direct_gap_eV": 3.31, "density_g_per_cm3": 6.49, "volume_Å3_per_atom": 13.11, "magnetic_order": "none", "formation_energy_with_spin_orbit_eV_per_atom": -2.38, "band_gap_with_spin_orbit_eV": 2.76, "least_direct_gap_with_spin_orbit_eV": 3.05, "dimensions_of_bonding": 3, "is_polar": false, "nearest_neighbours_Å": {"Ti–O": 1.77, "Li–O": 2.11, "Tl–O": 2.76}, "neighbours": {"Li": "5 O (1 at 2.11 and 4 at 2.16 Å), 2 Ti at 3.07 Å, 2 Li at 3.09 Å and 3 Tl (1 at 3.13 and 2 at 3.21 Å)", "Tl": "12 O (4 at 2.76 to 2.79 and 8 at 3.16 to 3.33 Å), 3 Li (1 at 3.13 and 2 at 3.21 Å) and 3 Ti (1 at 3.31 and 2 at 3.35 Å)", "Ti": "5 O (1 at 1.77 and 4 at 1.95 Å), 2 Ti at 2.95 Å, 2 Li at 3.07 Å and 3 Tl (1 at 3.31 and 2 at 3.35 Å)", "O1": "1 Ti at 1.77 Å, 1 Li at 2.11 Å and 4 Tl (2 at 2.76 and 2 at 2.79 Å)", "O2": "2 Ti at 1.95 Å (98° apart), 2 Li at 2.16 Å and 2 Tl at 3.16 Å"}, "shortest_distances_of_other_pairs_Å": {"Tl–Tl": 3.92}, "lowest_mixture_of_other_formulas": [{"formula": "Li2TiO3", "space_group": "C2/c", "share_of_atoms": 0.5, "formation_energy_eV_per_atom": -2.871, "structure_is_from": "the Materials Project"}, {"formula": "Tl2TiO3", "space_group": "Pnma", "share_of_atoms": 0.5, "formation_energy_eV_per_atom": -2.076, "structure_is_from": "the Materials Project"}], "energy_above_that_mixture_meV_per_atom": 67}, "notes_on_the_results": {"notes": ["Through its 5 O, Li shares faces with 5 Tl, edges with 2 Li and 2 Ti, and corners with 4 Tl and 5 Ti. Through its 12 O, Tl shares faces with 5 Li, 4 Tl and 5 Ti, edges with 8 Tl, and corners with 4 Li, 4 Tl and 4 Ti. Through its 5 O, Ti shares faces with 5 Tl, edges with 2 Li and 2 Ti, and corners with 5 Li and 4 Tl.", "No moments survive from a start with parallel spins.", "The band gap is indirect, from a point near k = (0.53, 0.04, 0.47) to Γ. The least direct gap lies at a point near k = (0.5, 0.5, 0.43). Here k is in the reciprocal axes of the conventional cell."]}, "run_times": {"relaxation_and_ground_state": ["The learned potential PET-MAD, first guess at the structure, which DFT may not use (12 atoms): 13 s on 4 vCPUs (Intel Xeon).", "Our DFT code, r²SCAN single point, 3 runs (12 atoms): from 8 s (36 k-points) to 9 s (256 k-points) on 4 vCPUs (Intel Xeon), summing to 26 s.", "Our DFT code, r²SCAN relaxation (12 atoms, 72 k-points, 5 steps): 14 s on 4 vCPUs (Intel Xeon).", "Our DFT code, r²SCAN single point with band energies, 4 runs (12 atoms, 72 k-points): from 6 s (bands at 10 k-points) to 13 s (bands at 40 k-points) on 4 vCPUs (Intel Xeon), summing to 38 s.", "Our DFT code, r²SCAN+SOC single point with band energies (12 atoms, 36 k-points, bands at 13 k-points): 14 s on 16 vCPUs (Intel Xeon).", "Together these used 9.8 vCPU-minutes."]}}